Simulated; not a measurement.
{"formula": "SnNb2O6", "space_group": "C2/c", "property": "core-level shift in X-ray photoemission", "of": {"line": "Sn 3d", "reference": "white tin, in space group 141"}, "method": {"name": "r²SCAN without spin–orbit coupling, with a core electron taken out of one atom in a supercell of 108 atoms, and the valence electrons relaxed (ΔSCF). Our own script subtracts the reference crystal's result", "program": "VASP 6.6.1, with our DFT code and pydefect 0.10.1 for a charged supercell's images", "known_error": "In our tests on 16 lines of oxides with a gap, 11 shifts were 0.4 to 1.5 eV above the measured ones, by 1.1 on average, and the others, which were Ti's and those of the narrow-gap Bi₂O₂Se, were up to 0.8 below them."}, "notes": ["The hole leaves the supercell charged. The screening part includes a correction of +0.29 eV for its periodic images, with the electrons' permittivity of 5.6 to 7.0 that our DFT code gives in r²SCAN.", "Counted from the valence band's top, as the known error's measurements of such crystals are too, a shift tells as much of that top as of the atom's charge. Counted from the Fermi level, as most spectra are, the line would lie higher by up to that top's real distance from the conduction band. The top is r²SCAN's, whose error differs between kinds of state, so a small shift between two crystals with unlike tops may be the functional's.", "A positive shift is a higher binding energy than the reference's. The initial-state part is from the level's depth in the ground state, and the screening part is positive where the hole is screened less well than in the reference. Satellites, vibrations and surfaces are left out.", "The level's depth is from the crystal's own cell, and the screening part from two runs of the supercell with the same settings, with the hole and without. There the hole's atom is a species of its own, and the others may have softer PAW files.", "The reference was calculated at its measured structure.", "The remaining notes are on the crystal's structure and ground state.", "The gap in r²SCAN is typically 20 to 30% too narrow, by our tests."], "structure": {"cell": {"a": 17.168, "b": 4.892, "c": 5.586, "beta": 91.39}, "sites": [["Sn", "4e", 0, 0.2273, 0.25], ["Nb", "8f", 0.1699, 0.2407, 0.6749], ["O", "8f", 0.0729, 0.0804, 0.5929], ["O", "8f", 0.1435, 0.4602, 0.9269], ["O", "8f", 0.2191, 0.0609, 0.3508]], "relaxed_in": "r²SCAN", "starting_structure": "a measured one from the Crystallography Open Database"}, "values": {"binding_energy_from_the_valence_band_top_eV": 485.13, "binding_energy_shift_eV": 0.23, "initial_state_part_eV": -1.38, "screening_part_eV": 1.61, "counted_from": "the valence band's top", "reference_counted_from": "the Fermi level"}, "ground_state": {"method": "r²SCAN", "program": "our DFT code", "energy_above_hull_meV_per_atom": 0, "magnetic_order": "none"}, "run_times": {"this_property": ["Our DFT code, r²SCAN DFPT permittivity and Born charges with their ground state (18 atoms, 100 k-points, 768-point k-mesh for the field's response in a reduced basis): 5.5 min on 16 vCPUs (AMD EPYC).", "pydefect, image-charge correction: 2 s on 4 vCPUs (Intel Xeon).", "Its runs, timed or not, include those on its reference."]}}